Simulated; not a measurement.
{"formula": "C18H14AuCl2PS", "space_group": "P-1", "property": "electric field gradients and quadrupole couplings", "method": {"name": "r²SCAN+rVV10", "program": "dft", "known_error": "These runs use's own PAW data, which differ from the ground state's."}, "notes": ["The gradients are for atoms at rest. Vzz is the tensor's principal value of largest size. A coupling is the size of eQVzz/h, for the isotope's tabulated quadrupole moment Q (Stone, IAEA, INDC(NDS)-0833, 2021). A site's number counts its element's sites in the structure's order.", "Spin–orbit coupling is left out, which can move the gradients at and beside Au. In our tests it moved some heavy elements' by next to nothing, and Bi's in Bi₂Se₃ by over half.", "Our tests had no ²H. Where water or a CH₃, NH₃ or NH₄ group turns, a measured coupling is an average, and can be far smaller.", "The remaining notes are on the crystal's structure and ground state.", "In a crystal of molecules, the gap in r²SCAN+rVV10 was typically 35 to 45% narrower than by G₀W₀ in our tests."], "caution": "Some of these results are doubtful; see the notes after them.", "structure": {"cell": {"a": 7.953, "b": 9.09, "c": 12.416, "alpha": 98.8, "beta": 102.9, "gamma": 89.2}, "sites": [["Au", "2i", 0.1464, 0.1403, 0.1863], ["C", "2i", 0.1125, 0.3384, 0.6122], ["C", "2i", 0.1202, 0.2735, 0.7081], ["C", "2i", 0.119, 0.8087, 0.1605], ["C", "2i", 0.131, 0.6602, 0.1136], ["C", "2i", 0.1684, 0.9264, 0.1118], ["C", "2i", 0.1917, 0.628, 0.0164], ["C", "2i", 0.2115, 0.8639, 0.4072], ["C", "2i", 0.2303, 0.8916, 0.015], ["C", "2i", 0.2352, 0.9879, 0.4907], ["C", "2i", 0.2394, 0.441, 0.6107], ["C", "2i", 0.2407, 0.7432, 0.9675], ["C", "2i", 0.2563, 0.3098, 0.8018], ["C", "2i", 0.3157, 0.7395, 0.4198], ["C", "2i", 0.3599, 0.9863, 0.5886], ["C", "2i", 0.3732, 0.4788, 0.7041], ["C", "2i", 0.3819, 0.4127, 0.7993], ["C", "2i", 0.4392, 0.7389, 0.5182], ["C", "2i", 0.4592, 0.8611, 0.6028], ["P", "2i", 0.0406, 0.858, 0.2846], ["H", "2i", 0.0079, 0.3106, 0.5392], ["H", "2i", 0.0934, 0.5708, 0.1527], ["H", "2i", 0.157, 0.0851, 0.4782], ["H", "2i", 0.2001, 0.513, 0.9794], ["H", "2i", 0.2317, 0.4914, 0.5362], ["H", "2i", 0.263, 0.2585, 0.8761], ["H", "2i", 0.2701, 0.979, 0.9753], ["H", "2i", 0.2874, 0.7188, 0.8911], ["H", "2i", 0.299, 0.6436, 0.3542], ["H", "2i", 0.3796, 0.083, 0.6534], ["H", "2i", 0.4719, 0.56, 0.7042], ["H", "2i", 0.487, 0.4423, 0.8716], ["H", "2i", 0.4461, 0.1414, 0.3199], ["H", "2i", 0.5218, 0.644, 0.5294], ["S", "2i", 0.0603, 0.9363, 0.7278], ["Cl", "2i", 0.1281, 0.3801, 0.2919], ["Cl", "2i", 0.342, 0.2354, 0.0989]], "relaxed_in": "r²SCAN+rVV10", "starting_structure": "a measured one from the Crystallography Open Database"}, "values": {"sites": {"Au": {"Vzz_1e21_V_per_m2": 22.1, "asymmetry": 0.58, "Vzz_axis": "at 83° to its shortest bond (to C)", "isotope": "197Au", "quadrupole_coupling_size_MHz": 292, "highest_NQR_line_MHz": 154}, "C1": {"Vzz_1e21_V_per_m2": 3.45, "asymmetry": 0.19}, "C2": {"Vzz_1e21_V_per_m2": -1.97, "asymmetry": 0.68}, "C3": {"Vzz_1e21_V_per_m2": -1.76, "asymmetry": 0.64}, "C4": {"Vzz_1e21_V_per_m2": 3.5, "asymmetry": 0.25}, "C5": {"Vzz_1e21_V_per_m2": -2.58, "asymmetry": 0.98}, "C6": {"Vzz_1e21_V_per_m2": 3.28, "asymmetry": 0.07}, "C7": {"Vzz_1e21_V_per_m2": -1.93, "asymmetry": 0.77}, "C8": {"Vzz_1e21_V_per_m2": 3.31, "asymmetry": 0.2}, "C9": {"Vzz_1e21_V_per_m2": 3.5, "asymmetry": 0.17}, "C10": {"Vzz_1e21_V_per_m2": 3.35, "asymmetry": 0.08}, "C11": {"Vzz_1e21_V_per_m2": 3.75, "asymmetry": 0.08}, "C12": {"Vzz_1e21_V_per_m2": 3.42, "asymmetry": 0.19}, "C13": {"Vzz_1e21_V_per_m2": 3.36, "asymmetry": 0.18}, "C14": {"Vzz_1e21_V_per_m2": 3.31, "asymmetry": 0.1}, "C15": {"Vzz_1e21_V_per_m2": 3.9, "asymmetry": 0.03}, "C16": {"Vzz_1e21_V_per_m2": 3.41, "asymmetry": 0.05}, "C17": {"Vzz_1e21_V_per_m2": 3.27, "asymmetry": 0.1}, "C18": {"Vzz_1e21_V_per_m2": 3.77, "asymmetry": 0.05}, "P": {"Vzz_1e21_V_per_m2": 3.64, "asymmetry": 0.29}, "H1": {"Vzz_1e21_V_per_m2": 2.71, "asymmetry": 0.06, "isotope": "2H", "quadrupole_coupling_size_MHz": 0.187, "highest_NQR_line_MHz": 0.143}, "H2": {"Vzz_1e21_V_per_m2": 2.59, "asymmetry": 0.07, "isotope": "2H", "quadrupole_coupling_size_MHz": 0.179, "highest_NQR_line_MHz": 0.138}, "H3": {"Vzz_1e21_V_per_m2": 2.71, "asymmetry": 0.06, "isotope": "2H", "quadrupole_coupling_size_MHz": 0.187, "highest_NQR_line_MHz": 0.143}, "H4": {"Vzz_1e21_V_per_m2": 2.76, "asymmetry": 0.05, "isotope": "2H", "quadrupole_coupling_size_MHz": 0.191, "highest_NQR_line_MHz": 0.146}, "H5": {"Vzz_1e21_V_per_m2": 2.74, "asymmetry": 0.06, "isotope": "2H", "quadrupole_coupling_size_MHz": 0.189, "highest_NQR_line_MHz": 0.145}, "H6": {"Vzz_1e21_V_per_m2": 2.63, "asymmetry": 0.08, "isotope": "2H", "quadrupole_coupling_size_MHz": 0.182, "highest_NQR_line_MHz": 0.14}, "H7": {"Vzz_1e21_V_per_m2": 2.74, "asymmetry": 0.06, "isotope": "2H", "quadrupole_coupling_size_MHz": 0.19, "highest_NQR_line_MHz": 0.145}, "H8": {"Vzz_1e21_V_per_m2": 2.72, "asymmetry": 0.06, "isotope": "2H", "quadrupole_coupling_size_MHz": 0.188, "highest_NQR_line_MHz": 0.143}, "H9": {"Vzz_1e21_V_per_m2": 2.65, "asymmetry": 0.09, "isotope": "2H", "quadrupole_coupling_size_MHz": 0.183, "highest_NQR_line_MHz": 0.141}, "H10": {"Vzz_1e21_V_per_m2": 2.74, "asymmetry": 0.06, "isotope": "2H", "quadrupole_coupling_size_MHz": 0.19, "highest_NQR_line_MHz": 0.145}, "H11": {"Vzz_1e21_V_per_m2": 2.69, "asymmetry": 0.05, "isotope": "2H", "quadrupole_coupling_size_MHz": 0.186, "highest_NQR_line_MHz": 0.142}, "H12": {"Vzz_1e21_V_per_m2": 2.74, "asymmetry": 0.06, "isotope": "2H", "quadrupole_coupling_size_MHz": 0.19, "highest_NQR_line_MHz": 0.145}, "H13": {"Vzz_1e21_V_per_m2": 2.76, "asymmetry": 0.05, "isotope": "2H", "quadrupole_coupling_size_MHz": 0.191, "highest_NQR_line_MHz": 0.146}, "H14": {"Vzz_1e21_V_per_m2": 2.76, "asymmetry": 0.05, "isotope": "2H", "quadrupole_coupling_size_MHz": 0.19, "highest_NQR_line_MHz": 0.145}, "S": {"Vzz_1e21_V_per_m2": -22.0, "asymmetry": 0.57, "isotope": "33S", "quadrupole_coupling_size_MHz": 36.9, "highest_NQR_line_MHz": 19.4}, "Cl1": {"Vzz_1e21_V_per_m2": 19.4, "asymmetry": 0.16, "isotope": "35Cl", "quadrupole_coupling_size_MHz": 38.3, "highest_NQR_line_MHz": 19.2}, "Cl2": {"Vzz_1e21_V_per_m2": 25.2, "asymmetry": 0.17, "isotope": "35Cl", "quadrupole_coupling_size_MHz": 49.7, "highest_NQR_line_MHz": 25.0}}}, "ground_state": {"method": "r²SCAN+rVV10", "program": "dft", "energy_above_hull_meV_per_atom": 168, "magnetic_order": "none"}, "notes_on_the_results": {"notes": ["By Löwdin's projections in the DFT code, Au's d orbitals hold 9.27 electrons, and dxy + dx²−y² − (dxz + dyz)/2 − dz² is −0.50, with z along the axis of Vzz. These counts move charge from anions to cations, so they compare only between sites with like neighbours, and to about 0.03 electron. A positive imbalance makes Vzz more positive, but uneven p orbitals, which aren't counted, often outweigh it.", "The gradient at Au is less sure than the known error says. Those of linear gold(I) were 11 to 38% too small, and those of square-planar gold(III) up to 1.9 mm/s off, most of all where the measured one is near zero.", "Where the asymmetry is near 1, Vzz's sign and axis say little."]}, "run_times": {"this_property": ["r²SCAN+rVV10 single point with electric field gradients (74 atoms, 48 k-points): 5.9 min on 4 vCPUs (Intel Xeon).", "r²SCAN+rVV10 single point (74 atoms, 48 k-points): 82 s on 16 vCPUs (Intel Xeon).", "Together these used 45 vCPU-minutes."]}}